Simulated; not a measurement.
{"formula": "MgCrP2O7", "space_group": "C2", "property": "surface energy and band edges", "of": {"face": "(1 1 0)", "terminations": ["O, with O at 0.08 Å and Cr at 0.41 Å beneath it as cut", "O, with O at 0.20 Å and Mg at 0.30 Å beneath it as cut"]}, "method": {"name": "r²SCAN+U (U = 1 eV on Cr) on a slab", "program": "dft"}, "notes": ["The cut breaks 8.4 Mg–O (2.05 to 2.22 Å) and 4.2 Cr–O (2.08 Å) bonds per nm², besides 4.2 Cr–O (2.62 Å) contacts, for the two new faces together.", "The slab's two sides differ, so its energy and stress are their means, and any pair of numbers is in the order of the terminations.", "With a U, the d or f electrons at a face may have several states, and no other was sought.", "The slab is bare and stoichiometric. A learned potential (PET-OMat) chose its cut.", "The remaining notes are on the crystal's structure and ground state.", "In our tests on oxides, the gap in r²SCAN with a U missed measured ones by 0.5 eV on average, and was about as often too wide as too narrow.", "r²SCAN+U can choose the wrong magnetic order, or give one to a crystal that really has none."], "caution": "Some of these results are doubtful; see the notes after them.", "structure": {"cell": {"a": 6.637, "b": 8.337, "c": 4.529, "beta": 105.02}, "sites": [["Mg", "2a", 0, 0, 0], ["Cr", "2a", 0, 0.3773, 0], ["P", "4c", 0.208, 0.677, 0.4098], ["O", "2b", 0, 0.6277, 0.5], ["O", "4c", 0.1268, 0.1865, 0.284], ["O", "4c", 0.1859, 0.8339, 0.2429], ["O", "4c", 0.2372, 0.5343, 0.2115]], "relaxed_in": "r²SCAN+U (U = 1 eV on Cr)", "starting_structure": "a calculated one from the Materials Project", "slab": {"atoms": 88, "thickness_A": 20.3, "surface_cell": {"a": 6.41, "b": 7.53, "gamma": 80.6}}}, "values": {"mean_surface_energy_J_per_m2": null, "ionisation_energy_eV": null, "electron_affinity_eV": null}, "ground_state": {"method": "r²SCAN+U", "program": "dft", "energy_above_hull_meV_per_atom": 25, "magnetic_order": "antiferromagnetic", "kind_of_order_is_decided_in_this_method": false}, "notes_on_the_results": {"notes": ["As cut, the slab has an electric field inside, from a polar cut or from charge that passes between its sides, and it wasn't relaxed. Another termination of this face needn't have one. Such a field tilts a slab's levels, and makes its energy depend on its thickness. So its figures are unreliable, and none is given as a value.", "The remaining notes are on the crystal's structure and ground state.", "Another structure of this formula, one from the Materials Project in space group P-1, lies 14 meV per atom below the crystal.", "The magnetic order is undecided, since the lowest states are too close to rank with confidence."], "on_the_method": {"known_error": "None applies, since it gives no value."}}, "run_times": {"this_property": ["The learned potential PET-OMat, first guess at the structure, which DFT may not use (22 atoms): 10 s on 4 vCPUs (Intel Xeon).", "The learned potential PET-OMat, screening and relaxations of candidate slabs, 6 runs: from 2.4 min (at most 96 atoms, 1 face) to 7.6 min (at most 96 atoms, 9 faces) on 16 vCPUs, summing to 28 min.", "r²SCAN+U single point, 26 runs (spin-polarised): from 12 s (22 atoms, 4×4×4 k-mesh) to 23 min (132 atoms, 45 k-points, cell with vacuum) on 16 vCPUs, summing to 98 min.", "r²SCAN+U relaxation in a fixed cell, 6 runs (spin-polarised): from 51 s (22 atoms, 72 k-points, 7 steps) to 6.6 min (110 atoms, 12 k-points, cell with vacuum, 7 steps) on 16 vCPUs (AMD EPYC), summing to 18 min.", "r²SCAN+U single point with band energies (110 atoms, 20 k-points, bands at 17 k-points, spin-polarised, cell with vacuum): 5.9 min on 16 vCPUs (AMD EPYC).", "r²SCAN+U single point with band energies (22 atoms, 36 k-points, bands at 1 k-point, spin-polarised): 17 s on 4 vCPUs (AMD EPYC).", "HSE06 single point with band energies (22 atoms, 36 k-points, bands at 2 k-points, spin-polarised): 44 s on 16 vCPUs (AMD EPYC).", "HSE06 single point, unfinished (66 atoms, 6 k-points, spin-polarised, cell with vacuum): 13 h on 16 vCPUs (AMD EPYC).", "Together these used 240 vCPU-hours.", "These runs were for 6 cuts of its faces together."]}}